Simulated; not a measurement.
{"formula": "C9H12O4", "space_group": "P1", "property": "Bader charges", "method": {"name": "r²SCAN+rVV10, with Bader's analysis of the density", "program": "our DFT code", "known_error": "In our tests on over 100 crystals, our DFT code's and VASP's mean charges of an element differed by 0.01 e in the median, and by about 0.3 e at most, in perchlorates, where our DFT code's match a calculation with all the electrons."}, "notes": ["Sites are numbered by element in the order of the structure's list, and are given only where an element's atoms differ by 0.05 e or more.", "A Bader charge is not an oxidation state: in a salt it's usually smaller, and in an alloy it also counts how the atoms share the space.", "Our own script averages the atoms' charges, and gives any maximum of the density on a bond between two like atoms of a non-metal or metalloid to those atoms.", "The remaining notes are on the crystal's structure and ground state.", "In a crystal of molecules, the gap in r²SCAN+rVV10 was typically 35 to 45% narrower than by G₀W₀ in our tests."], "values": {"mean_charges_e": {"C": 0.39, "H": 0.1, "O": -1.17}, "charges_of_unlike_sites_e": {"C1": 0.02, "C2": 0.48, "C3": 0.48, "C4": 0.97, "C5": -0.01, "C6": -0.01, "C7": -0.05, "C8": 0.49, "C9": 1.61, "C10": -0.02, "C11": -0.03, "C12": 1.62, "C13": -0.01, "C14": -0.04, "C15": 0.0, "C16": 0.5, "C17": 0.98, "C18": 0.02, "H1": 0.09, "H2": 0.09, "H3": 0.05, "H4": 0.03, "H5": 0.02, "H6": 0.06, "H7": 0.03, "H8": 0.12, "H9": 0.04, "H10": 0.04, "H11": 0.02, "H12": 0.66, "H13": 0.06, "H14": 0.65, "H15": 0.02, "H16": 0.03, "H17": 0.03, "H18": 0.04, "H19": 0.11, "H20": 0.05, "H21": 0.03, "H22": 0.04, "H23": 0.02, "H24": 0.02, "O1": -1.09, "O2": -1.09, "O3": -1.25, "O4": -1.24, "O5": -1.23, "O6": -1.25, "O7": -1.09, "O8": -1.08}, "mean_basin_volumes_Å3": {"C": 7.9, "H": 6.1, "O": 15.2}}, "structure": {"cell": {"a": 5.346, "b": 7.424, "c": 11.159, "alpha": 77.76, "beta": 80.92, "gamma": 77.9}, "sites": [["C", "1a", 0, 0, 0], ["C", "1a", 0.0292, 0.5553, 0.416], ["C", "1a", 0.0815, 0.6037, 0.0368], ["C", "1a", 0.1454, 0.2772, 0.5338], ["C", "1a", 0.1834, 0.4694, 0.8395], ["C", "1a", 0.1696, 0.8826, 0.0937], ["C", "1a", 0.208, 0.695, 0.1116], ["C", "1a", 0.2375, 0.6091, 0.908], ["C", "1a", 0.3119, 0.9762, 0.1565], ["C", "1a", 0.3465, 0.1606, 0.612], ["C", "1a", 0.6171, 0.6588, 0.5604], ["C", "1a", 0.7333, 0.2071, 0.3011], ["C", "1a", 0.7152, 0.9765, 0.8444], ["C", "1a", 0.8721, 0.4784, 0.3459], ["C", "1a", 0.8785, 0.2928, 0.3676], ["C", "1a", 0.8987, 0.5722, 0.5468], ["C", "1a", 0.9215, 0.8757, 0.9244], ["C", "1a", 1.0292, 0.1637, 0.4648], ["H", "1a", 0.0481, 0.4642, 0.0819], ["H", "1a", 0.091, 0.6839, 0.3651], ["H", "1a", 0.1018, 0.1019, 0.9368], ["H", "1a", 0.1812, 0.0631, 0.4237], ["H", "1a", 0.281, 0.3292, 0.8774], ["H", "1a", 0.2613, 0.06, 0.6847], ["H", "1a", 0.2547, 0.5021, 0.742], ["H", "1a", 0.3441, 0.6085, 0.1721], ["H", "1a", 0.432, 0.2504, 0.653], ["H", "1a", 0.4442, 0.5944, 0.9127], ["H", "1a", 0.4973, 0.0827, 0.5551], ["H", "1a", 0.5464, 0.9408, 0.2764], ["H", "1a", 0.5028, 0.5758, 0.5291], ["H", "1a", 0.5058, 0.247, 0.1787], ["H", "1a", 0.5489, 0.6702, 0.6564], ["H", "1a", 0.5395, 0.0262, 0.9014], ["H", "1a", 0.5903, 0.8, 0.5052], ["H", "1a", 0.6733, 0.8818, 0.7908], ["H", "1a", 0.7525, 0.5731, 0.2805], ["H", "1a", 0.7791, 0.097, 0.7819], ["H", "1a", 0.8285, 0.0814, 0.0442], ["H", "1a", 0.9044, 0.0807, 0.5311], ["H", "1a", 1.0106, 0.6493, 0.5861], ["H", "1a", 0.9768, 0.4705, 0.8471], ["O", "1a", 0.146, 0.7987, 0.8491], ["O", "1a", 0.253, 0.4176, 0.4456], ["O", "1a", 0.3171, 0.146, 0.1254], ["O", "1a", 0.4363, 0.8677, 0.2462], ["O", "1a", 0.6175, 0.3173, 0.2093], ["O", "1a", 0.7242, 0.0377, 0.3308], ["O", "1a", 0.8414, 0.7179, 0.0058], ["O", "1a", 0.94, 0.3789, 0.6074]], "relaxed_in": "r²SCAN+rVV10", "starting_structure": "a measured one from the Crystallography Open Database"}, "ground_state": {"method": "r²SCAN+rVV10", "program": "our DFT code", "energy_above_hull_meV_per_atom": 186, "magnetic_order": "none"}, "notes_on_the_results": {"notes": ["The basins leave out 2% of the cell, where the density is under 0.001 electrons per bohr³.", "The remaining notes are on the crystal's structure and ground state.", "Its volume ends 9% smaller than in the measured structure from which it began. The calculation leaves out thermal and zero-point expansion."]}, "run_times": {"this_property": ["Our DFT code, r²SCAN+rVV10 single point with Bader charges (50 atoms, 105 k-points): 61 s on 16 vCPUs (Intel Xeon)."]}}